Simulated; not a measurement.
{"formula": "Sc4Bi3Te", "space_group": "Cmmm", "property": "phonon-limited electrical resistivity", "method": {"name": "Harmonic phonons and their coupling to the electrons by linear response in PBEsol, with spin–orbit coupling, and then the Boltzmann equation, whose result our own script scales to the converged plasma energy", "program": "dft", "known_error": "In our tests on 16 heavy metals it gave 0.6 to 1.3 times the measured resistivities, and typically 0.85 times."}, "notes": ["The mesh of phonons stands for a supercell 12 Å wide. The electrons' smearing of 0.4 eV, with which the phonons were calculated, can hide a weak charge-density wave. For the sums over the Fermi surface, the phonons and their coupling were interpolated onto a much denser mesh.", "The resistivity that is given without an axis is the inverse of the conductivity's mean over directions, the mean free path is a mean too, and the plasma energy a root mean square.", "In our tests on 19 superconductors, which were without spin–orbit coupling, λ in PBEsol missed the value inferred from experiment by a factor of 1.4 on average.", "It's in PBEsol since we don't run r²SCAN's linear response with spin–orbit coupling."], "caution": "Some of these results are doubtful; see the notes after them.", "structure": {"cell": {"a": 8.417, "b": 11.905, "c": 4.209}, "sites": [["Sc", "4g", 0.2523, 0, 0], ["Sc", "4j", 0, 0.2509, 0.5], ["Bi", "2c", 0.5, 0, 0.5], ["Bi", "4e", 0.25, 0.25, 0], ["Te", "2d", 0, 0, 0.5]], "relaxed_in": "r²SCAN+rVV10", "starting_structure": "a calculated one from the Alexandria database"}, "values": {"resistivity_300K_microohm_cm": 26, "resistivity_by_axis_300K_microohm_cm": {"a": 26, "b": 25, "c": 26}, "resistivity_rise_300K_percent_per_K": 0.36, "resistivity_77K_microohm_cm": 4.2, "resistivity_of_8nm_wire_along_best_of_three_axes_300K_microohm_cm": 41, "current_weighted_mean_free_path_300K_nm": 9.4, "drude_lifetime_300K_fs": 16, "electronic_thermal_conductivity_by_wiedemann_franz_300K_W_per_m_K": 28, "plasma_energy_eV": 3.4, "plasma_energy_by_axis_eV": {"a": 3.4, "b": 3.4, "c": 3.4}, "root_mean_square_fermi_speed_1e6_m_per_s": 0.56, "states_of_both_spins_at_fermi_level_per_eV_per_atom": 0.37, "electron_phonon_coupling_lambda": 0.22, "transport_electron_phonon_coupling": 0.27, "phonon_energy_below_which_half_of_the_transport_coupling_lies_meV": 20, "phonon_energy_below_which_half_of_the_resistivity_at_77K_lies_meV": 12}, "ground_state": {"method": "r²SCAN+rVV10", "program": "dft", "energy_above_hull_meV_per_atom": 13, "magnetic_order": "none"}, "notes_on_the_results": {"notes": ["The values aren't for the structure given, but for the one to which it relaxes again in PBEsol without dispersion forces or spin–orbit coupling, where its volume is 2.3% smaller.", "In μΩ cm, the resistivity is 1207 times the transport coupling, λ_tr, over the square of the plasma energy in eV, times 0.96 for how fully 300 K excites the phonons, and times 0.98 for the rest: the current favours the states that scatter least, and the bands change within kT of the Fermi level. The rise with temperature and the value at 77 K are by Ziman's formula, which at 77 K lay 10 to 80% above the full Boltzmann equation in our tests.", "The wire is a square one along b, the best of three directions at right angles, whose walls scatter every electron diffusely. Wires in other directions may differ: in our two tests on cubic metals, they gave up to 7% more in NiAl, and about twice as much in ReO₃.", "The mean free path isn't scaled to the converged plasma energy, and its convergence with the mesh for the Fermi surface wasn't checked. With an eighth of the points on the mesh for the Fermi surface, the resistivity comes out within 1%, and the wire's differs by 1%. The full mesh's density of states is within 3% of the converged one. The phonons' own mesh wasn't refined. The phonons were calculated directly at none of the wavevectors that would double the primitive cell, so an instability there could be missed."]}, "run_times": {"this_property": ["PBEsol single point, 2 runs (8 atoms): 7 s (54 k-points) and 14 s (432 k-points) on 4 vCPUs (AMD EPYC).", "PBEsol relaxation (8 atoms, 225 k-points, 4 steps): 16 s on 4 vCPUs (AMD EPYC).", "PBEsol+SOC DFPT electron–phonon coupling with its ground state, Boltzmann resistivity and Eliashberg equations (8 atoms, 243 k-points, 9-point q-mesh, 4,608-point fine k- and q-mesh): 90 min on 60 vCPUs (Intel Xeon).", "Together these used 90 vCPU-hours."]}}